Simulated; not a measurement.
{"formula": "NbBO4", "space_group": "I4_1/amd", "property": "refractive index and optical absorption", "method": {"name": "r²SCAN by independent particles, moved to HSE06's gap, without excitons, local fields, phonons or spin–orbit coupling", "program": "dft", "known_error": "In our tests on 54 crystals with direct gaps over 1.2 eV, it missed the refractive index measured below the gap by 3% on average, while Abbe numbers were about a quarter too high, and absorption near the edge was often only half the measured."}, "notes": ["The onsets share the error of HSE06's gap. In our tests on 35 oxides of early transition metals to which it gave over 4 eV, HSE06's gap was always wider than the measured one, mostly an edge of absorption, by 1.0 eV on average.", "The remaining notes are on the crystal's structure and ground state.", "In a wide-gap oxide of Ti, V, Nb, Ta, Mo or W, the gap in r²SCAN is typically 0 to 15% below the measured edge of absorption, by our tests."], "values": {"refractive_index_at_long_wavelengths": 2.23, "electronic_permittivity": 4.99, "refractive_index_at_589_nm": 2.3, "refractive_index_at_589_nm_by_polarisation": {"across c": 2.27, "along c": 2.34}, "birefringence_at_long_wavelengths": 0.075, "birefringence_at_589_nm": 0.068, "abbe_number": 27, "onset_of_direct_absorption_at_1_per_μm_eV": 4.45, "onset_above_band_gap_eV": 0.21, "onset_of_direct_absorption_at_10_per_μm_eV": 4.75, "direct_absorption_at_589_nm_per_μm": 0, "efficiency_of_an_ideal_solar_cell_0.5_μm_thick_by_direct_absorption_percent": 0.0}, "structure": {"origin_choice": 2, "cell": {"a": 6.238, "c": 5.474}, "sites": [["Nb", "4a", 0, 0.75, 0.125], ["B", "4b", 0, 0.25, 0.375], ["O", "16h", 0, 0.0719, 0.2]], "relaxed_in": "r²SCAN", "starting_structure": "a measured one from the Crystallography Open Database"}, "ground_state": {"method": "r²SCAN", "program": "dft", "energy_above_hull_meV_per_atom": 0, "magnetic_order": "none"}, "notes_on_the_results": {"notes": ["Every transition is moved up by 1.13 eV, which makes the least direct gap 4.27 eV, as in HSE06. The band gap in HSE06 is 4.24 eV, and without phonons nothing is absorbed between the two.", "The transition across r²SCAN's least direct gap, at Γ, is weak: its Kane energy 2|p|²/m is 0.06 eV, as a mean over polarisations (0.00 across c and 0.19 along c). The first transition at that point whose mean Kane energy is 1 eV or more lies 0.44 eV higher.", "Some polarisation reaches 1 per μm at 4.30 eV, and at 4.49 eV all of them do, a spread of 0.20 eV. By axis, it is first reached at 4.49 eV across c and 4.30 eV along c.", "Up to 11 eV, the mean ε₂, smoothed, has peaks of 7.2 at 5.4 eV, 5.4 at 6.8 eV, 6.8 at 8.5 eV and 6.8 at 9.6 eV."]}, "run_times": {"this_property": ["HSE06 single point with band energies (12 atoms, 45 k-points, bands at 2 k-points): 15 s on 16 vCPUs (AMD EPYC).", "r²SCAN single point with independent-particle optics, 2 runs (12 atoms, 192 k-points): 6 s (1 k-point for the optics, 28 empty bands) and 51 s (38 empty bands) on 4 vCPUs (AMD EPYC).", "Together these used 7.8 vCPU-minutes."]}}